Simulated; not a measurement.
{"formula": "C19H16ClNO", "space_group": "P-1", "property": "spin–orbit splittings at the band edges", "method": {"name": "r²SCAN with spin–orbit coupling", "program": "dft", "known_error": "In our tests on 11 semiconductors with no atom heavier than tellurium, r²SCAN's split-off energies were typically 5% under the measured ones (in Carrier and Wei, arXiv:cond-mat/0403409), while its gaps are usually too narrow, and its spin splittings have had only one test against measurement (Sakano et al., arXiv:1205.3005)."}, "notes": ["The bands, and so the gap, were made self-consistent with spin–orbit coupling, with no atom moved.", "The crystal has an inversion, which with time reversal keeps every level twofold, so no band's spins are split.", "Coordinates of k are in the reciprocal axes of the conventional cell.", "The remaining notes are on the crystal's structure and ground state.", "In a crystal of molecules, the gap in r²SCAN+rVV10 was typically 35 to 45% narrower than by G₀W₀ in our tests."], "structure": {"cell": {"a": 7.753, "b": 8.457, "c": 11.584, "alpha": 75.48, "beta": 80.02, "gamma": 83.1}, "sites": [["C", "2i", 0.0187, 0.3346, 0.1328], ["C", "2i", 0.0421, 0.748, 0.9394], ["C", "2i", 0.0619, 0.2157, 0.9588], ["C", "2i", 0.0718, 0.0473, 0.6454], ["C", "2i", 0.1506, 0.2023, 0.6431], ["C", "2i", 0.1898, 0.3852, 0.1022], ["C", "2i", 0.217, 0.4323, 0.2856], ["C", "2i", 0.231, 0.2682, 0.9286], ["C", "2i", 0.2451, 0.4374, 0.4902], ["C", "2i", 0.2613, 0.5198, 0.3677], ["C", "2i", 0.2786, 0.5134, 0.5787], ["C", "2i", 0.2945, 0.3542, -0.0025], ["C", "2i", 0.3112, 0.6851, 0.3334], ["C", "2i", 0.323, 0.7813, 0.2137], ["C", "2i", 0.3283, 0.6703, 0.5455], ["C", "2i", 0.3433, 0.7608, 0.4243], ["C", "2i", 0.3622, 0.9423, 0.1858], ["C", "2i", 0.3833, 0.9262, 0.3925], ["C", "2i", 0.3922, 1.0164, 0.2756], ["H", "2i", 0.0113, 0.1492, 0.905], ["H", "2i", 0.0305, 0.9266, 0.4119], ["H", "2i", 0.0126, -0.0075, 0.737], ["H", "2i", 0.0671, 0.6362, 0.7898], ["H", "2i", 0.0549, 0.2852, 0.685], ["H", "2i", 0.1459, 0.3234, 0.3294], ["H", "2i", 0.171, 0.9581, 0.6148], ["H", "2i", 0.2667, 0.1764, 0.6887], ["H", "2i", 0.2705, 0.4464, 0.6719], ["H", "2i", 0.316, 0.2394, 0.8507], ["H", "2i", 0.3008, 0.7261, 0.1436], ["H", "2i", 0.3583, 0.7267, 0.6135], ["H", "2i", 0.3678, 1.0131, 0.0934], ["H", "2i", 0.4258, 0.3959, 0.9724], ["H", "2i", 0.4007, 0.9828, 0.4634], ["H", "2i", 0.4197, 0.1441, 0.2529], ["O", "2i", 0.2019, 0.2814, 0.5183], ["N", "2i", 0.2566, 0.4719, 0.1698], ["Cl", "2i", 0.2558, 0.8081, 0.9001]], "relaxed_in": "r²SCAN+rVV10", "starting_structure": "a measured one from the Crystallography Open Database"}, "values": {"r²SCAN_gap_without_the_coupling_eV": 2.08, "r²SCAN_gap_with_the_coupling_eV": 2.08, "valence_top_at": "zone-boundary point k = (0.5, 0, 0)", "conduction_bottom_at": "zone-boundary point k = (0, 0, 0.5)", "valence_spin_splitting_meV": 0, "valence_spin_splitting_coefficient_α_eV_Å": 0, "conduction_spin_splitting_meV": 0, "conduction_spin_splitting_coefficient_α_eV_Å": 0}, "ground_state": {"method": "r²SCAN+rVV10", "program": "dft", "energy_above_hull_meV_per_atom": 224, "magnetic_order": "none"}, "notes_on_the_results": {"notes": ["Without the coupling, neither edge is a threefold level that lies clear of the other bands, so no split-off energy is given.", "The remaining notes are on the crystal's structure and ground state.", "Its volume ends 8% smaller than in the measured structure from which it began. The calculation leaves out thermal and zero-point expansion."]}, "run_times": {"this_property": ["r²SCAN single point, 2 runs (76 atoms): 8 s (18 k-points) and 21 s (72 k-points) on 16 vCPUs (AMD EPYC).", "r²SCAN single point with band energies, 2 runs (76 atoms, 18 k-points): 21 s (bands at 45 k-points) and 59 s (bands at 96 k-points) on 16 vCPUs (Intel Xeon).", "r²SCAN+SOC single point with band energies (76 atoms, 18 k-points, with a search for the band edges over many further k-points): 57 s on 16 vCPUs (Intel Xeon).", "Together these used 44 vCPU-minutes."]}}